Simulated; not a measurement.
{"formula": "TiCoIrSn", "space_group": "F-43m", "property": "Mössbauer parameters", "of": {"nucleus": "193Ir"}, "method": {"name": "r²SCAN", "program": "dft", "known_error": "In our tests its isomer shifts missed 7 measured ones by 0.12 mm/s on average, of a range of 2.5, but none was in an alloy."}, "notes": ["The parameters are for atoms at rest. They are calculated with harder PAW data than usual. Velocities are for the γ ray of 73 keV.", "The hyperfine field rests on the calculated magnetic order, leaves out its orbital and dipolar parts, which can be as large, and isn't given as a value. It has hardly been tested at this nucleus, and may be several times off.", "The isomer shift is against Ir metal, from the density at the nucleus by a straight line that is fitted to the measured shifts of 7 sites. So few sites make the known error itself unsure, and five of them are complex ions, which we calculated in salts of our own choice.", "The values leave out spin–orbit coupling.", "The remaining notes are on the crystal's structure and ground state.", "r²SCAN puts the magnetic metals Cr, Fe and Co too low in energy beside many of their compounds, so one that has been made can seem unstable, most of all where that element is among its competing phases.", "r²SCAN can choose the wrong magnetic order, or give one to a crystal that really has none."], "caution": "The crystal's structure or ground state is in some doubt; see the notes after the results.", "structure": {"cell": {"a": 6.241}, "sites": [["Ti", "4a", 0, 0, 0], ["Co", "4c", 0.25, 0.25, 0.25], ["Ir", "4d", 0.75, 0.75, 0.75], ["Sn", "4b", 0.5, 0.5, 0.5]], "relaxed_in": "r²SCAN", "starting_structure": "a calculated one from the Open Quantum Materials Database"}, "values": {"sites": {"Ir": {"isomer_shift_mm_per_s": 0.26, "quadrupole_splitting_mm_per_s": 0, "contact_hyperfine_field_T": null}}}, "ground_state": {"method": "r²SCAN", "program": "dft", "energy_above_hull_meV_per_atom": 1, "magnetic_order": "ferromagnetic"}, "notes_on_the_results": {"notes": ["At Ir the calculation gives a contact hyperfine field of +97.5 T, counted as positive along the crystal's net spin moment.", "By Löwdin's projections, Ir's d orbitals hold 8.16 electrons. These counts move charge from anions to cations, so they compare only between sites with like neighbours, and to about 0.03 electron.", "The remaining notes are on the crystal's structure and ground state.", "Calculated moments can open a gap as narrow as this crystal's in one that is really a metal, as r²SCAN's do in TaSe₂, though a real gap may also be wider."]}, "run_times": {"this_property": ["r²SCAN single point with electric field gradients (4 atoms, 9×9×9 k-mesh, spin-polarised, 800 eV cutoff): 55 s on 4 vCPUs (Intel Xeon).", "r²SCAN single point (4 atoms, 9×9×9 k-mesh, spin-polarised): 18 s on 4 vCPUs (AMD EPYC).", "Together these used 4.9 vCPU-minutes."]}}